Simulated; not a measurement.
{"formula": "Sc2V4Ge3C3", "space_group": "C2/c", "property": "magnetic ground state among collinear orders", "method": {"name": "r²SCAN", "program": "dft", "known_error": "On metals of V to Ni other than oxides and halides in our tests, it told rightly whether a magnet has a net moment or is an antiferromagnet in 82 of 96, made strong magnets' net moments 14% too large on average, and gave moments to 13 of 22 that have no magnetic order. Its competing phases and elements may have used any of our builds. Put on one zero, their energies agreed within 0.13 meV per atom in nine of ten, but about one magnetic run in fifty ended in another state."}, "values": {"magnetic_order": "none", "kind_of_order_is_decided_in_this_method": true, "net_moment_μB_per_formula_unit": 0.0}, "structure": {"cell": {"a": 9.235, "b": 5.322, "c": 13.099, "beta": 104.25}, "sites": [["Sc", "8f", 0.0409, 0.079, 0.8923], ["V", "8f", 0.1115, 0.4077, 0.0792], ["V", "8f", 0.2264, 0.4221, 0.4209], ["Ge", "4e", 0, 0.5049, 0.25], ["Ge", "8f", 0.2072, 0.12, 0.2531], ["C", "4c", 0.25, 0.25, 0], ["C", "8f", 0.0873, 0.2615, 0.4998]], "relaxed_in": "r²SCAN", "starting_structure": "a calculated one from the Open Quantum Materials Database"}, "ground_state": {"method": "r²SCAN", "program": "dft", "energy_above_hull_meV_per_atom": 54}, "notes_on_the_results": {"notes": ["No lower state came from starting with parallel or opposed spins. The first, coarse run had moments, which died in the relaxation."]}}